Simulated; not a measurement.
{"formula": "LaPdZn2Si", "space_group": "Imm2", "property": "plasma frequency and Fermi velocity", "method": {"name": "r²SCAN", "program": "The DFT code and BoltzTraP2 26.3.1", "known_error": "In our tests on 28 metals, its plasma frequencies missed the measured ones by 13% in the median and were mostly too high, most of all in the magnets Fe and FeSn, at 1.7 and 2.6 times the measured."}, "notes": ["BoltzTraP2 interpolated the bands from 363 irreducible k-points. The sums over the Fermi surface are at 300 K, without spin–orbit coupling. The plasma frequency is Drude's, unscreened. All electrons are taken to have one mean free path λ, which isn't calculated. Correlations that make electrons heavier are left out."], "values": {"plasma_frequency_eV": 4.77, "rms_fermi_velocity_1e5_m_per_s": 6.13, "resistivity_times_mean_free_path_1e-16_ohm_m2": 14.2, "lowest_plasma_frequency_eV": 4.41, "highest_plasma_frequency_eV": 5.39, "resistivity_times_mean_free_path_along_best_axis_1e-16_ohm_m2": 11.6, "resistivity_times_mean_free_path_along_worst_axis_1e-16_ohm_m2": 16.1}, "structure": {"cell": {"a": 4.265, "b": 4.334, "c": 10.181}, "sites": [["La", "2a", 0, 0, 0], ["Pd", "2b", 0, 0.5, 0.263], ["Zn", "2a", 0, 0, 0.6193], ["Zn", "2b", 0, 0.5, 0.7514], ["Si", "2a", 0, 0, 0.3785]], "relaxed_in": "r²SCAN", "starting_structure": "a calculated one from the Alexandria database"}, "ground_state": {"method": "r²SCAN", "program": "dft", "energy_above_hull_meV_per_atom": 38, "magnetic_order": "none"}, "notes_on_the_results": {"notes": ["The plasma frequency is 5.39 eV along c, 4.43 along b and 4.41 along a, with a root mean square of 4.77. On their own k-mesh, these sums have 0.44 states per eV and atom at the Fermi level.", "The resistivity times λ is 11.6 × 10⁻¹⁶ Ω m² along c, 16.0 along b and 16.1 along a, with a harmonic mean of 14.2."]}, "run_times": {"this_property": ["r²SCAN single point with band energies, 3 runs (5 atoms, 480 k-points): from 23 s (bands at 152 k-points) to 30 s (bands at 363 k-points) on 4 vCPUs (AMD EPYC), summing to 80 s.", "BoltzTraP2, band interpolation and Boltzmann transport, 2 runs (5 atoms, 4 bands): 7 s (152 irreducible k-points) and 7 s (363 irreducible k-points) on 4 vCPUs (AMD EPYC).", "Together these used 6.3 vCPU-minutes."]}}